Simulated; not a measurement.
{"property": "how strain changes a hop's barrier", "host": "hcp Ti", "formula": "Ti", "defect": "Ni on a site of Ti paired with a vacancy of Ti", "symbol": "Ni_Ti–v_Ti", "method": "Plane-wave PAW DFT in our DFT code, in a supercell of 96 sites with 4×4×3 k-points, Methfessel–Paxton smearing of 0.2 eV and the defect's own symmetry, at 0 K and without vibrations, dispersion or spin–orbit coupling. The starts are the lowest form and the highest saddle of the lowest path for long-range travel that a search with elastic bands had found in r²SCAN, without strain and with an older build. That path keeps the vacancy within 4.2 Å of the guest. PBEsol relaxed the atoms to 0.005 eV/Å without strain, and to 0.01 at each strain of the series. The saddle, to twice those forces, came from a minimum-mode search on 2×2×2 k-points that tested its curvature and order once but not its ends, and was mostly followed by relaxations across that mode and our own Newton steps along it. r²SCAN and RPBE each moved the atoms again, without strain. Each method has its own lattice and elastic constants, and its cutoff's middle is 390 eV in PBEsol, 570 eV in r²SCAN and 390 eV in RPBE. Each relaxed cell was searched for lower electronic states of that symmetry. A strained one starts from the unstrained structure and magnetic order, so another form may come lower under strain. Dipoles come from the stress less the perfect supercell's, averaged over the defect's own symmetry.", "known_error": "This kind missed its check against measurements. The main methods missed five measured migration volumes, all small and four of them in metals, by 93% of their mean size on average, and one in its sign. PBEsol came within 15% on average of ten activation volumes of diffusion in Cu, Ag, Au and Al, but those are mostly the vacancy's formation. Five interstitials' anisotropies at rest in bcc metals came within 4% on average, though four were measured only as one range. No compound or saddle's anisotropy was checked. The k-mesh suits the barrier and the migration volume, in which its error mostly cancels, but is coarse for each state's own relaxation volume and dipole. ", "definitions": "Strain and stress are positive in tension. The conventional cell's a lies along x and its b in the plane of x and y, and tensors are listed as xx, yy, zz, yz, xz and xy. The elastic dipole is minus the formation energy's slope in the strain, with the atoms' chemical potentials fixed. The relaxation volume is that energy's slope in the pressure, where 1 Å³ is 6.24 meV/GPa. It's the crystal's change of volume at a fixed number of sites. An atom's listed neighbours are only its nearest, and may leave out bonds that are over about a tenth longer. So these volumes and the series leave out the new site that a vacancy's atom may take elsewhere, which its formation volume and enthalpy would include. The barrier is the saddle's energy over the lowest form's, which needn't lie beside it, and leaves out the defect's formation. The migration dipole is the saddle's less the mean over the lowest form's orientations, and a positive migration volume means that pressure raises the barrier. Under biaxial strain the crystal is a film on the named plane with a free face, and under uniaxial stress a bar along the named direction with free sides, both by linear elasticity. Slopes are for the printed orientation under each equivalent plane or direction. The series takes at each sign the one that lowers the energy most, as if the defect could turn, and does so for the form and the saddle separately, so it gives the easiest copy of this hop, which needn't be enough for long-range travel. The barrier's slopes hold only while a strain splits the lowest form's orientations by less than kT.", "notes": ["In this host the slopes under biaxial strain or uniaxial stress may depend on the k-mesh. In three of eight repeats on a finer k-mesh in non-cubic metals, a single defect's slope under biaxial strain or uniaxial stress moved by 12 to 17%, while its volume held.", "Another form lay within 0.15 eV of the lowest, and could fall below it under strain.", "Another path's top lay within 0.15 eV of this saddle, and could come lower under strain.", "Without strain, one such path runs only within one plane, or any equivalent one, and the search found none as low that spreads further."], "host_crystal": {"space_group": "P6_3/mmc", "a_b_c_Å": {"PBEsol": [2.901, 2.901, 4.589], "r²SCAN": [2.936, 2.936, 4.637], "RPBE": [2.967, 2.967, 4.695]}, "volume_per_atom_Å3": {"PBEsol": 16.72, "r²SCAN": 17.3, "RPBE": 17.89}, "bulk_modulus_GPa": {"PBEsol": 120, "r²SCAN": 118, "RPBE": 106}, "elastic_constants_in_PBEsol_GPa": {"C11": 178, "C12": 95, "C13": 82, "C33": 201, "C44": 41, "C66": 41}}, "lowest_form": {"structure_in_PBEsol": {"point_group_within_0.04_Å": "m", "in_words": "One Ni has 11 Ti at 2.67 to 2.94 Å, and lies on a site of Ti, which in the perfect crystal has 12 neighbours at a mean 2.87 Å. A site of Ti, which in the perfect crystal has 12 neighbours at a mean 2.87 Å, is empty, with 11 Ti at 2.68 to 2.99 Å and 1 Ni at 2.92 Å from its middle.", "nearest_atoms_Å": ["Ni -0.76 0.44 -1.16", "Ti -0.54 1.94 1.04", "Ti -1.94 -0.51 1.04", "Ti 0.60 -2.00 -1.01", "Ti 2.03 0.48 -1.01", "Ti -0.70 2.03 -3.36", "Ti -2.10 -0.41 -3.36", "Ti 0.76 -2.10 3.39", "Ti 2.20 0.39 3.39", "Ti 0.74 -0.42 -3.35", "Ti -2.17 2.87 -1.11", "Ti -3.57 0.45 -1.11", "Ti -0.69 0.40 3.43", "Ti 2.25 -2.92 1.15", "Ti 3.65 -0.48 1.15", "Ti 0.81 2.93 -1.16", "Ti -2.13 -2.16 -1.16", "Ti 2.25 2.16 1.18", "Ti -0.74 -3.02 1.18"]}, "change_in_the_cell's_moment_μB": {"PBEsol": 0.0, "r²SCAN": 0.4, "RPBE": 0.0}, "guest's_moment_μB": {"PBEsol": 0.0, "r²SCAN": -0.1, "RPBE": 0.0}, "elastic_dipole_eV": {"PBEsol": [-12.1, -9.0, -13.6, -0.5, 0.9, 2.7], "r²SCAN": [-10.9, -8.3, -11.3, -0.4, 0.8, 2.2], "RPBE": [-10.4, -7.6, -11.9, -0.6, 1.1, 2.5]}, "relaxation_volume_Å3": {"PBEsol": -15.5, "r²SCAN": -13.9, "RPBE": -15.1}}, "saddle": {"structure_in_PBEsol": {"point_group_within_0.04_Å": "mm2", "in_words": "One Ni lies between the sites, with 1 Ti at 2.31 Å, 2 Ti at 2.61 Å and 1 Ti at 2.79 Å. A site of Ti, which in the perfect crystal has 12 neighbours at a mean 2.87 Å, is empty, with 11 Ti at 2.73 to 3.04 Å from its middle. A second has the same distances.", "nearest_atoms_Å": ["Ni -0.20 -0.12 0.00", "Ti -2.21 -1.27 0.00", "Ti 0.86 0.50 2.30", "Ti 0.86 0.50 -2.30", "Ti 2.23 -2.00 2.21", "Ti 2.23 -2.00 -2.21", "Ti -0.61 2.93 2.21", "Ti -0.61 2.93 -2.21", "Ti 2.22 1.28 0.00", "Ti -0.61 -2.02 2.26", "Ti -0.61 -2.02 -2.26", "Ti -2.06 0.48 2.26", "Ti -2.06 0.48 -2.26", "Ti -3.48 1.37 0.00", "Ti -0.55 -3.69 0.00", "Ti 3.70 -1.13 0.00", "Ti 0.87 3.77 0.00", "Ti -2.12 3.81 0.00", "Ti 2.24 -3.74 0.00"]}, "elastic_dipole_eV": {"PBEsol": [-7.0, -9.1, -12.4, 0.0, 0.0, 1.9], "r²SCAN": [-6.6, -8.4, -13.0, 0.0, 0.0, 1.6], "RPBE": [-5.5, -7.6, -10.7, 0.0, 0.0, 1.8]}, "relaxation_volume_Å3": {"PBEsol": -12.6, "r²SCAN": -12.8, "RPBE": -12.0}}, "hop": {"largest_moves_between_its_ends": "Ni by (-1.8, 3.1, 0.0) Å", "barrier_eV": {"PBEsol": 0.81, "r²SCAN": 0.91, "RPBE": 0.7}, "migration_dipole_eV": {"PBEsol": [3.6, 1.4, 1.3, 0.0, 0.0, 1.9], "r²SCAN": [3.0, 1.2, -1.7, 0.0, 0.0, 1.6], "RPBE": [3.5, 1.4, 1.2, 0.0, 0.0, 1.8]}, "migration_volume_Å3": {"PBEsol": 2.8, "r²SCAN": 1.1, "RPBE": 3.1}, "slopes_of_the_barrier": {"meV_per_%_of_biaxial_strain": {"(0 0 1)": {"PBEsol": -40, "r²SCAN": -55, "RPBE": -40}}, "meV_per_%_of_strain_under_uniaxial_stress": {"[1 0 0], [1 1 0]": {"PBEsol": -27, "r²SCAN": -29, "RPBE": -26}, "[0 1 0]": {"PBEsol": 20, "r²SCAN": 8, "RPBE": 16}}}, "classical_rates_with_an_assumed_prefactor_of_1e13_per_s": {"at_400_°C": {"log10_of_hops_per_s": {"PBEsol": 7.0, "r²SCAN": 6.2, "RPBE": 7.8}, "factor_at_1_GPa_of_pressure": {"PBEsol": 0.74, "r²SCAN": 0.89, "RPBE": 0.72}, "range_of_the_methods_in_decades": 1.6}}}, "agreement_of_the_methods": "Each of the defect's volumes and slopes has 3 methods. Of the 6 that aren't close to zero, they agree on every sign, and their range is a median 19% of the largest size. With PBEsol in VASP at 600 eV, on the same lattice, elastic constants and k-points, the migration volume is 2.8 Å³ against 2.8, which differs by 0% of the host's volume per atom. Its dipole's components change by up to 0.0 eV and its principal values by 0.0, of at most 4.7.", "series_in_PBEsol": {"hydrostatic_pressure": {"volume_change_%": [-1.5, 0.0, 1.5], "pressure_GPa": [1.85, 0.0, -1.74], "lowest_form": {"mean_distance_from_Ni_to_its_11_nearest_Ti_Å": [2.771, 2.787, 2.803], "mean_distance_from_an_empty_site_of_Ti_to_its_neighbours_Å": [2.799, 2.82, 2.842]}, "saddle": {"mean_distance_from_Ni_to_its_1_nearest_Ti_Å": [2.31, 2.313, 2.315], "mean_distance_from_an_empty_site_of_Ti_to_its_neighbours_less_any_that_has_left_its_site_Å": [2.827, 2.845, 2.864]}, "barrier_eV": [0.84, 0.808, 0.776]}, "biaxial_strain_on_(0 0 1)": {"strain_%": [-2.0, -1.0, 0.0, 1.0, 2.0], "stress_GPa": [-4.26, -2.1, 0.0, 2.02, 3.93], "volume_change_per_unit_strain": 1.18, "lowest_form": {"mean_distance_from_Ni_to_its_11_nearest_Ti_Å": [2.763, 2.776, 2.787, 2.797, 2.805], "mean_distance_from_an_empty_site_of_Ti_to_its_neighbours_Å": [2.8, 2.811, 2.82, 2.829, 2.837]}, "saddle": {"mean_distance_from_Ni_to_its_1_nearest_Ti_Å": [2.292, 2.302, 2.313, 2.325, 2.341], "mean_distance_from_an_empty_site_of_Ti_to_its_neighbours_less_any_that_has_left_its_site_Å": [2.827, 2.836, 2.845, 2.854, 2.863]}, "barrier_eV": [0.883, 0.847, 0.808, 0.766, 0.722]}, "uniaxial_stress_along_[1 0 0]_unless_another_is_named": {"strain_%": [-1.0, 0.0, 1.0], "stress_GPa": [-1.24, 0.0, 1.11], "volume_change_per_unit_strain": 0.34, "lowest_form": {"direction": ["[1 0 0]", null, "[1 1 0]"], "mean_distance_from_Ni_to_its_11_nearest_Ti_Å": [2.783, 2.787, 2.789], "mean_distance_from_an_empty_site_of_Ti_to_its_neighbours_Å": [2.816, 2.82, 2.821]}, "saddle": {"direction": ["[0 1 0]", null, "[1 0 0]"], "mean_distance_from_Ni_to_its_1_nearest_Ti_Å": [2.325, 2.313, 2.323], "mean_distance_from_an_empty_site_of_Ti_to_its_neighbours_less_any_that_has_left_its_site_Å": [2.845, 2.845, 2.849]}, "barrier_eV": [0.82, 0.808, 0.83]}}, "run_times": ["PBEsol relaxation and search for lower states of the perfect supercell, in our DFT code (96 atoms): 50 s on 32 vCPUs (AMD EPYC).", "PBEsol relaxation and search for lower states, in our DFT code (95 atoms): 491 s on 32 vCPUs (AMD EPYC).", "PBEsol relaxations and searches for lower states under strain of the perfect supercell, in our DFT code, 5 runs (96 atoms): 106 to 193 s each on 32 vCPUs (AMD EPYC).", "PBEsol relaxations and searches for lower states under strain, in our DFT code, 3 runs (95 atoms): 1,852 to 2,128 s each on 32 vCPUs (AMD EPYC, Intel Xeon).", "PBEsol saddle search, in our DFT code (95 atoms): 483 s on 32 vCPUs (AMD EPYC).", "PBEsol saddle search and search for lower states, in our DFT code (95 atoms): 319 s on 32 vCPUs (Intel Xeon).", "PBEsol saddle searches and searches for lower states under strain, in our DFT code, 3 runs (95 atoms): 585 to 1,024 s each on 32 vCPUs (AMD EPYC, Intel Xeon).", "r²SCAN relaxation and search for lower states of the perfect supercell, in our DFT code (96 atoms): 176 s on 32 vCPUs (AMD EPYC).", "r²SCAN relaxation and search for lower states, in our DFT code (95 atoms): 2,544 s on 32 vCPUs (AMD EPYC).", "r²SCAN saddle search and search for lower states, in our DFT code (95 atoms): 2,089 s on 32 vCPUs (AMD EPYC).", "RPBE relaxation and search for lower states of the perfect supercell, in our DFT code (96 atoms): 51 s on 32 vCPUs (AMD EPYC).", "RPBE relaxation and search for lower states, in our DFT code (95 atoms): 1,767 s on 32 vCPUs (Intel Xeon).", "RPBE saddle search and search for lower states, in our DFT code (95 atoms): 240 s on 32 vCPUs (AMD EPYC)."]}